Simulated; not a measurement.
{"fragment": "Al(dmap)Cl2", "formula": "AlC5H12NOCl2", "abbreviations": {"dmap": "1-dimethylamino-2-propoxide, C5H12NO"}, "face": "η₂-CuAl(001)", "about": "Part of a network of reactions for the thermal atomic layer deposition of CuAl on itself. The slab was cut from the crystal at rev-vdW-DF2's lattice (a = 12.064, b = 4.085, c = 6.914 Å), and is 11.3 Å thick, with its lowest 70% of atoms held and Al and Cu outermost. That cell is monoclinic, with β = 124.9°. In rev-vdW-DF2 it had the lowest surface energy of 43 endings of 6 low-index faces that aren't polar, each in its smallest cell, at chemical potentials midway between those of the film's equilibria with its two neighbouring solids. In rev-vdW-DF2's tests of this slab with Cl, CO and an adatom, a finer k-mesh than the energies' moved an energy of adsorption by up to 0.02 eV (1.6%), a wider cell (where the site was the same) by 0.01 eV (1.1%), and more held layers by 0.05 eV (3.6%), where the percentages are of those energies' mean size. The film is taken to be this form of the crystal, though it may grow in another, or be amorphous.", "method": "Plane-wave PAW DFT. rev-vdW-DF2 made the structures and vibrations, from starts that learned potentials proposed, and r²SCAN+rVV10, optB88-vdW and RPBE are single points on those structures. optB88-vdW is close kin to rev-vdW-DF2, so their agreement shows little, and RPBE has no dispersion, so it binds large fragments too weakly. A star marks what is adsorbed. Each fragment is alone in its cell on a clean face, where a film that grows is crowded and rough. Energies are electronic, with no zero-point energy unless they say so. The slab is Al72Cu66, with its lowest 96 atoms held, in a cell of 1.48 nm² by 30 Å, with a dipole correction. Its k-mesh is 2×2 shifted for structures and 3×3 shifted for energies, which are extrapolated from a Gaussian smearing of 0.2 eV. Each energy had a search for lower electronic states. rev-vdW-DF2's also tested for a magnet, and the other methods have spin only where it found one. Free molecules and solids were relaxed in rev-vdW-DF2 too, in cells and meshes of their own, and each method has one cutoff for them and the slab. Atoms count as bonded within 1.22 times the sum of their covalent radii plus 0.1 Å, and hollows of different stacking aren't told apart. Wavenumbers are with the slab held still, so by the reduced mass the stretch of a bond to one of its atoms is too low, by up to about half where that atom is much the lighter.", "search": "The learned potential PET-MAD relaxed 112 starts, which were made by docking it at random sites. It then tried 96 changes to the lowest. Another learned potential relaxed 144 more starts. DFT relaxed 5 of the proposed structures. Its state came from none of those searches' starts, but from a second search or a saddle's descent.", "known_errors": ["Against 9 binding energies of H, O and small molecules on Ru, Rh and Ir, derived from measurements, the mean absolute error was 0.33 eV (29% of the mean size) in rev-vdW-DF2, 0.49 (43%) in r²SCAN+rVV10, 0.33 (29%) in optB88-vdW and 0.29 (25%) in RPBE. In rev-vdW-DF2, all of them were too strong. RPBE's error is mostly that of NH₃ and two alkanes, which it binds too weakly or not at all. In rev-vdW-DF2, 7 differences between them of over 0.2 eV (0.61 on average) were 25% off, and 100% had the right sign. So rev-vdW-DF2 missed our pass mark (0.2 eV and 25%, with differences under 50% off and 85% right in sign). Trends between faces are barely tested. No measured case had a halogen, a precursor or a large ligand, or was on Mo or a compound.", "In all 26 whole reactions that were checked against tabulated enthalpies (of metal halides, carbonyls and RuO₄), all four methods put the way from the gaseous precursor to the film too far uphill, by a mean 1.6 to 1.9 eV a molecule (47% to 57% of the mean size). Their spread doesn't show this error, and how it's shared among the steps is unknown.", "A random 75 early fragments were searched again, about three times as hard and from another seed. In rev-vdW-DF2 that found a state over 0.1 eV lower (3% of a mean formation energy) in 6 of them, by at most 0.8 eV. The larger ones among them had had about 50 to 65 starts on PET-MAD, where later ones have 112."], "first_starts_that_became_something_else_on_PET-MAD": {"Al(dmap)Cl* + Cl*": 49}, "adsorption_energy_eV": {"reaction": "Al(dmap)Cl2(g) → Al(dmap)Cl2*", "rev-vdW-DF2": -2.23, "r²SCAN+rVV10": -2.43, "optB88-vdW": -2.37, "RPBE": -0.65, "range": "1.78 eV, 93% of their mean size (0.20 eV without RPBE)", "signs": "agree"}, "formation_energy_eV": {"reaction": "Al(solid) + 5 CH4(g) + H2O(g) + NH3(g) + 2 HCl(g) → Al(dmap)Cl2* + 7.5 H2(g)", "rev-vdW-DF2": -1.74, "r²SCAN+rVV10": -1.59, "optB88-vdW": -2.24, "RPBE": 1.45, "range": "3.69 eV, 210% of their mean size (0.65 eV without RPBE)", "signs": "differ, but only by RPBE's"}, "desorption": {"about": "Whole, by detailed balance with an ideal gas, assuming that every collision sticks with no barrier, on 15 sites a nm². It may react sooner. The adsorbate's atoms vibrate harmonically on a rigid slab, with imaginary modes and those under 50 cm⁻¹ raised to that, which understates the entropy of what is loosely bound.", "°C": [200, 300, 400], "rev-vdW-DF2_zero_point_change_on_adsorbing_eV": 0.01, "free_energy_of_adsorption_at_10_Pa_eV": {"rev-vdW-DF2": [-0.77, -0.47, -0.18], "r²SCAN+rVV10": [-0.96, -0.67, -0.38], "optB88-vdW": [-0.9, -0.61, -0.31]}, "log10_rate_constant_per_s": {"rev-vdW-DF2": [-4.4, -0.5, 2.3], "r²SCAN+rVV10": [-6.5, -2.2, 0.9], "optB88-vdW": [-5.9, -1.6, 1.3], "range": [2.1, 1.7, 1.4]}, "unbound_at_this_structure_or_too_weakly_bound_for_a_rate_in": ["RPBE"]}, "in_rev-vdW-DF2": {"bonded": "Al to 2 Al and 1 Cu; O to 1 Al; N to 1 Al; Cl to 1 Al", "bonds_to_the_slab_Å": {"Al1–Cu(s)": [2.35], "Al1–Al(s)": [2.85, 3.05], "O8–Al(s)": [1.91], "N12–Al(s)": [2.19], "Cl22–Al(s)": [2.42]}, "own_bonds_Å": {"C2–C6": 1.52, "Al1–O8": 1.85, "C6–O8": 1.46, "C6–C9": 1.53, "C9–N12": 1.5, "N12–C13": 1.49, "N12–C17": 1.49, "Al1–Cl21": 2.14, "Al1–Cl22": 2.33}, "bader_charge_e": -0.6, "bader_charges_e": {"Al1": 2.14, "C2": 0.01, "C6": 0.45, "O8": -1.44, "C9": 0.27, "N12": -1.1, "C13": 0.28, "C17": 0.27, "Cl21": -0.83, "Cl22": -0.88}, "work_function_eV": {"clean": 4.1, "with_it": 3.72}, "d_band_centre_of_the_bonded_atoms_when_clean_eV": -3.42, "largest_move_of_a_slab_atom_Å": 0.41, "wavenumbers_cm-1": "46 51 71 80 87 109 122 151 160 165 191 201 221 240 250 279 286 302 323 325 382 425 452 486 500 566 574 820 849 907 912 977 996 1032 1073 1091 1124 1139 1168 1212 1267 1312 1334 1364 1372 1385 1412 1417 1422 1433 1438 1441 1452 1453 2855 2899 2911 2920 2957 2959 2984 3006 3010 3023 3035 3042", "poses_and_their_eV_above_it_on_the_structures_mesh": [["Al to 2 Al and 1 Cu; O to 1 Al; N to 1 Al; Cl to 1 Al", 0.0], ["Al to 2 Al and 1 Cu; O to 1 Al; Cl to 1 Al (×2)", 0.24], ["Al to 2 Al and 1 Cu; O to 1 Al; Cl to 1 Al (×2)", 0.26], ["Al to 2 Al and 1 Cu; O to 1 Al; Cl to 1 Al", 0.33], ["Al to 2 Al and 1 Cu; O to 1 Al; Cl to 1 Al (×2)", 0.34]], "structure_Å": "Al1 0.00 0.00 2.15; C2 -2.72 0.34 4.03; H3 -2.51 -0.72 3.89; H4 -1.93 0.78 4.66; H5 -3.67 0.43 4.57; C6 -2.82 1.07 2.70; H7 -3.58 0.58 2.06; O8 -1.56 0.97 1.96; C9 -3.18 2.55 2.86; H10 -3.11 2.85 3.92; H11 -2.47 3.17 2.29; N12 -4.56 2.90 2.38; C13 -4.78 4.33 2.71; H14 -4.03 4.95 2.21; H15 -4.70 4.47 3.80; H16 -5.78 4.63 2.37; C17 -5.58 2.11 3.12; H18 -5.45 2.25 4.20; H19 -5.49 1.04 2.87; H20 -6.58 2.45 2.82; Cl21 0.96 0.52 4.00; Cl22 -0.72 -2.20 2.43; Cu(s) 0.77 0.12 -0.06; Al(s) 0.02 -2.27 0.12; Al(s) -1.31 1.55 0.16; Al(s) -4.85 2.58 0.23"}, "run_times": ["a search for a fragment's poses with the learned potential PET-MAD (160 atoms): 1,348 s on 16 vCPUs (AMD EPYC).", "relaxations with a learned potential, and not DFT (160 atoms): 38 s on one shared H100.", "rev-vdW-DF2 relaxation of a slab, 6 runs (138 to 160 atoms): 83 to 553 s each on 16 vCPUs (AMD EPYC, AMD EPYC 9755, Intel Xeon).", "rev-vdW-DF2 single point on a slab, with a search for lower electronic states, 3 runs (138 to 160 atoms): 58 to 1,756 s each on 16 vCPUs (AMD EPYC, AMD EPYC 9755, Intel Xeon).", "r²SCAN+rVV10 single point on a slab, with a search for lower electronic states, 2 runs (138 to 160 atoms): 311 to 490 s each on 16 vCPUs (AMD EPYC, Intel Xeon 6975P-C).", "optB88-vdW single point on a slab, with a search for lower electronic states, 2 runs (138 to 160 atoms): 238 s each on 16 vCPUs (AMD EPYC 9755, Intel Xeon).", "RPBE single point on a slab, with a search for lower electronic states, 2 runs (138 to 160 atoms): 166 to 268 s each on 16 vCPUs (AMD EPYC 9755, Intel Xeon).", "rev-vdW-DF2 force constants of an adsorbate by finite differences in the DFT code, 4 runs (160 atoms): 2,185 to 4,516 s each on 16 vCPUs (AMD EPYC 9755)."]}